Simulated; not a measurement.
{"formula": "Rh5SnAs", "space_group": "P4/mmm", "property": "Mössbauer parameters", "of": {"nucleus": "119Sn"}, "method": {"name": "r²SCAN", "program": "dft", "known_error": "In our tests its isomer shifts missed 27 measured ones by 0.12 mm/s on average, and its splittings were typically a quarter off, and too large for tin(II)."}, "notes": ["The parameters are for atoms at rest. Velocities are for the γ ray of 23.87 keV. The splitting has the sign of eQVzz, for the excited level's tabulated quadrupole moment Q of −132 mb (Stone, IAEA, INDC(NDS)-0833, 2021).", "The isomer shift is against CaSnO₃ or SnO₂, from the density at the nucleus by a straight line that is fitted to the measured shifts of 27 sites. How well it ranks similar crystals hasn't been tested.", "Spin–orbit coupling is left out, which can move the gradients at and beside Sn. In our tests it moved some heavy elements' by next to nothing, and Bi's in Bi₂Se₃ by over half."], "values": {"sites": {"Sn": {"isomer_shift_mm_per_s": 1.26, "quadrupole_splitting_mm_per_s": 0.27, "Vzz_1e21_V_per_m2": -3.28, "asymmetry": 0, "Vzz_axis": "along c"}}}, "structure": {"cell": {"a": 4.02, "c": 6.619}, "sites": [["Rh", "1a", 0, 0, 0], ["Rh", "4i", 0, 0.5, 0.286], ["Sn", "1c", 0.5, 0.5, 0], ["As", "1b", 0, 0, 0.5]], "relaxed_in": "r²SCAN", "starting_structure": "a calculated one from the Open Quantum Materials Database"}, "ground_state": {"method": "r²SCAN", "program": "dft", "energy_above_hull_meV_per_atom": 76, "magnetic_order": "none"}, "notes_on_the_results": {"notes": ["By Löwdin's projections, Sn's valence shell holds 1.30 s and 2.68 p electrons, of which the p orbital along the axis of Vzz holds 0.93 electrons, and the two across it 0.88 each on average. These counts move charge from anions to cations, so they compare only between sites with like neighbours, and to about 0.03 electron. In our tests an imbalance of under 0.2 electron followed the gradient poorly. In a few test crystals an s electron was worth about +3.6 mm/s of shift, and a p electron −0.4."]}, "run_times": {"this_property": ["r²SCAN single point with electric field gradients (7 atoms, 3,600 k-points): 19 s on 16 vCPUs (Intel Xeon).", "r²SCAN single point with electric field gradients (7 atoms, 1,694 k-points): 35 s on 4 vCPUs (Intel Xeon).", "r²SCAN single point (7 atoms, 810 k-points): 16 s on 4 vCPUs (Intel Xeon).", "Together these used 8.5 vCPU-minutes."]}}